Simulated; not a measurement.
{"formula": "Fe2Pt2Cu", "space_group": "C2/m", "property": "orbital make-up of the electronic states", "method": {"name": "r²SCAN, with Löwdin's projections of the states", "program": "our DFT code", "known_error": "In our tests on 61 crystals, our DFT code and VASP agreed within 0.05 eV on a centre and 1 point on a share nine times in ten, but another choice of orbitals often changes a share by 10 to 60% of itself, and typically moves a centre by 0.1 eV, or by 0.3 for an early metal's d and 0.7 for a metal's p."}, "notes": ["Our DFT code projects the states on free atoms' orbitals, made orthogonal by Löwdin's method, and our own script averages over energy, so counts and shares are approximate.", "A shell's centre is the mean energy of the middle 80% of its filled states, over all its element's atoms, and its marks are the means around their 10% and 90% points. Its count includes its share of the bonds, so a formally empty shell has one too.", "Energies are from the Fermi level, and states are counted down to −12 eV. A shell may have gaps between its marks, so its centre is a mean and needn't be a level. Weight in a distant band can pull a mark far out, and the centre too.", "Densities of states are of both spins, and are converged to about 5%, except beside narrow peaks and in dips. Those at the Fermi level are averaged over about 0.1 eV, so beside a steep edge they take in its tail.", "The rest of the states lies in shells that aren't named, such as most elements' outer s, or in no orbital, as between the atoms. Most metals' empty p shells aren't projected on, so their neighbours' counts and shares take in part of that weight.", "These states are calculated without spin–orbit coupling, which would split Pt 5d.", "The remaining notes are on the crystal's structure and ground state.", "r²SCAN puts the magnetic metals Cr, Fe and Co too low in energy beside many of their compounds, so one that has been made can seem unstable, most of all where that element is among its competing phases.", "r²SCAN can give a metal moments that are too large, or that the real one lacks, and can choose the wrong order."], "values": {"filled_shells": {"Fe 3d": {"electrons_per_atom": 6.5, "centre_eV": -3.39, "lower_mark_eV": -5.6, "upper_mark_eV": -0.9}, "Pt 5d": {"electrons_per_atom": 9.1, "centre_eV": -3.8, "lower_mark_eV": -6.0, "upper_mark_eV": -1.4}, "Cu 3d": {"electrons_per_atom": 9.7, "centre_eV": -2.88, "lower_mark_eV": -4.7, "upper_mark_eV": -1.7}}, "states_at_the_fermi_level_per_eV_per_atom": 0.47, "mean_states_per_eV_per_atom_in_ranges_from_the_fermi_level": {"−1.5 to 0 eV": 0.78, "−0.3 to 0 eV": 0.55, "0 to 0.3 eV": 0.51, "0 to 1.5 eV": 0.79}, "shares_at_the_fermi_level_percent": {"Fe 3d": 48, "Pt 5d": 21, "Cu 3d": 5, "the rest": 25}, "states_at_the_fermi_level_per_eV_per_atom_of_its_element": {"Fe 3d": 0.57, "Pt 5d": 0.25, "Cu 3d": 0.12}}, "structure": {"cell": {"a": 8.238, "b": 3.842, "c": 6.017, "beta": 134.49}, "sites": [["Fe", "4i", 0.1993, 0, 0.6168], ["Pt", "4i", 0.4155, 0, 0.2078], ["Cu", "2a", 0, 0, 0]], "relaxed_in": "r²SCAN", "starting_structure": "a calculated one from the Alexandria database"}, "ground_state": {"method": "r²SCAN", "program": "our DFT code", "energy_above_hull_meV_per_atom": 54, "magnetic_order": "ferromagnetic"}, "notes_on_the_results": {"notes": ["Within 1.5 eV of the Fermi level the density of states, per eV and atom and averaged over about 0.1 eV, is highest (1.29) at −1.40 eV. Within 1.5 eV of the Fermi level it is lowest (0.47) at the Fermi level."]}, "run_times": {"this_property": ["Our DFT code, r²SCAN single point with density of states (5 atoms, 11×11×11 k-mesh, 20×20×20 k-mesh for the density of states, spin-polarised): 91 s on 16 vCPUs (AMD EPYC)."]}}